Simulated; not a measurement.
{"formula": "CdS", "space_group": "R3m", "property": "lattice thermal conductivity", "of": {"temperature_K": 300}, "method": {"name": "the phonons' Boltzmann equation with three-phonon, four-phonon and isotope scattering, and wave-like tunnelling between branches, on forces from r²SCAN+rVV10", "program": "The DFT code, phono3py 4.13 and FourPhonon 1.3, with our own scripts for the force constants", "known_error": "In our test of r²SCAN near 300 K on 44 crystals that are bonded in three dimensions, it lay typically 13% above single crystals' measured values and 50% above polycrystals', and one in ten was off by a factor of 2."}, "notes": ["The conductivity is a mean over directions, for the perfect lattice as it is at 0 K, whether or not that survives to this temperature.", "The force constants were fitted to the forces in 118 randomly displaced supercells, with Born charges found by perturbation theory with r²SCAN.", "The strongest bonds set the cubic forces' share, which says little of a loosely held atom.", "The carriers' medians are weighted by the heat that each mode carries, and that of the free path needn't be the product of the other two. These medians follow whichever modes still carry the heat, so more scattering can raise them.", "Branches are counted from the lowest at each wavevector.", "The phonons' mesh has 675 wavevectors, and a listed mode's share of the heat is that of all its equivalent wavevectors together. The modes nearest Γ also stand for the longer waves that the mesh misses, so their shares, and those of the lowest frequencies, depend on the mesh. The four-phonon rates are sampled at random, so the lifetime and share of a mode that is scattered mostly that way can be far off.", "Tunnelling between branches is in the conductivity, and is left out of the shares of the heat and of the medians.", "An element's sites are numbered in the order in which the structure lists them.", "Wavevectors q are in the reciprocal axes of the conventional cell.", "The remaining notes are on the crystal's structure and ground state.", "The gap in r²SCAN+rVV10 is typically 20 to 30% too narrow, by our tests."], "structure": {"cell": {"a": 4.139, "c": 60.745}, "sites": [["Cd", "3a", 0, 0, 0], ["Cd", "3a", 0, 0, 0.1111], ["Cd", "3a", 0, 0, 0.2222], ["Cd", "3a", 0, 0, 0.3889], ["Cd", "3a", 0, 0, 0.6111], ["Cd", "3a", 0, 0, 0.8334], ["S", "3a", 0, 0, 0.0417], ["S", "3a", 0, 0, 0.1528], ["S", "3a", 0, 0, 0.2639], ["S", "3a", 0, 0, 0.4307], ["S", "3a", 0, 0, 0.6528], ["S", "3a", 0, 0, 0.8751]], "relaxed_in": "r²SCAN+rVV10", "starting_structure": "a calculated one from the Alexandria database"}, "values": {"conductivity_W_per_m_K": 8.9, "conductivity_by_axis_W_per_m_K": {"a": 8.9, "b": 8.9, "c": 9.0}, "isotopically_pure_conductivity_W_per_m_K": 9.3, "conductivity_in_100_nm_grains_W_per_m_K": 4.4, "conductivity_by_axis_within_one_100_nm_grain_W_per_m_K": {"a": 4.7, "b": 4.7, "c": 3.9}, "frequency_below_which_heat_is_carried_in_100_nm_grains_cm-1": {"50%": 50, "90%": 114}, "percent_of_heat_by_the_lowest_three_branches_in_100_nm_grains": 25, "lattice_thermal_diffusivity_mm2_per_s": 5.8, "isochoric_heat_capacity_MJ_per_m3_K": 1.53, "heat_carriers": {"median_free_path_nm": 110, "median_speed_km_per_s": 1.8, "median_lifetime_ps": 61, "percent_of_heat_capacity_that_carries_half_the_heat": 1.3}, "frequency_below_which_heat_is_carried_cm-1": {"50%": 35, "90%": 72}, "percent_of_heat_by_frequency_cm-1": {"0 to 20": 13, "20 to 40": 43, "40 to 60": 25, "60 to 80": 10, "80 to 100": 2, "100 to 120": 2, "over 120": 4}, "percent_of_heat_by_branch": {"1": 11, "2": 15, "3": 6, "4": 15, "5": 8, "6": 8, "7 to 36": 37}, "modes_that_carry_the_most_heat": [{"branch": 4, "at": "q = (1/15, 0, 0)", "equivalent_wavevectors": 6, "frequency_cm-1": 26, "speed_km_per_s": 4.0, "lifetime_ps": 170, "percent_of_heat": 7.1}, {"branch": 5, "at": "q = (0, 0, 1)", "equivalent_wavevectors": 2, "frequency_cm-1": 26, "speed_km_per_s": 4.5, "lifetime_ps": 270, "percent_of_heat": 5.0}, {"branch": 6, "at": "q = (1/15, 0, 1)", "equivalent_wavevectors": 6, "frequency_cm-1": 33, "speed_km_per_s": 3.6, "lifetime_ps": 100, "percent_of_heat": 3.0}, {"branch": 6, "at": "q = (0, 1/15, 1)", "equivalent_wavevectors": 6, "frequency_cm-1": 34, "speed_km_per_s": 3.8, "lifetime_ps": 89, "percent_of_heat": 2.8}, {"branch": 2, "at": "q = (0, 1/15, 1)", "equivalent_wavevectors": 6, "frequency_cm-1": 17, "speed_km_per_s": 2.7, "lifetime_ps": 130, "percent_of_heat": 2.2}, {"branch": 2, "at": "q = (1/15, 0, 0)", "equivalent_wavevectors": 6, "frequency_cm-1": 11, "speed_km_per_s": 1.7, "lifetime_ps": 250, "percent_of_heat": 1.9}, {"branch": 1, "at": "q = (1/15, 0, 0)", "equivalent_wavevectors": 6, "frequency_cm-1": 11, "speed_km_per_s": 1.8, "lifetime_ps": 220, "percent_of_heat": 1.8}, {"branch": 11, "at": "q = (1/15, 1/15, 1)", "equivalent_wavevectors": 12, "frequency_cm-1": 50, "speed_km_per_s": 3.8, "lifetime_ps": 34, "percent_of_heat": 1.8}], "heat_capacity_weighted_anharmonic_linewidth_percent_of_frequency": 0.92, "cubic_forces_at_classical_thermal_displacements_percent_of_harmonic": 24, "four_phonon_percent_of_heat_carrying_phonons_scattering": 37, "tunnelling_percent_of_conductivity": 2}, "measured": ["Measured on CdS (P63mc): thermal conductivity 20 W/(m K) (283 K, handbook value).", "Measured on CdS (greenockite, P63mc): thermal conductivity 14 W/(m K) (in the basal plane).", "Measured on CdS (greenockite, P63mc): thermal conductivity 16 W/(m K) (along c).", "Measured on CdS (hexagonal, P63mc): thermal conductivity 15.9 W/(m K) (single crystal, 298 K).", "Measured on CdS (wurtzite, P63mc): thermal conductivity 0.2 W/(cm K), or 20 W/(m K) (along c).", "Measured on CdS (P63mc): thermal conductivity 20 W/(m K) (300 K, approximate).", "Measured on CdS (phase not stated): thermal conductivity 0.2 W/(cm K) (along c, 300 K, lattice part)."], "ground_state": {"method": "r²SCAN+rVV10", "program": "dft", "energy_above_hull_meV_per_atom": 0, "magnetic_order": "none"}, "notes_on_the_results": {"notes": ["The conductivity would be 74% higher without four-phonon scattering, and 2% lower in the relaxation-time approximation. The rise without four-phonon scattering is more than those collisions' share suggests, partly since it rests on modes with little other scattering, which are sampled coarsely.", "Our own correction for the longest sound waves, which phono3py's mesh samples poorly, gives 12% of the conductivity.", "The grains' walls are taken to scatter every phonon. The conductivity in grains includes 0.21 W/(m K) of tunnelling, which was calculated again with the walls' scattering added to the modes' widths. The values by axis within one grain include tunnelling.", "By the fitted force constants, the lowest optical mode at Γ is 25 cm⁻¹, moving the atoms mostly perpendicular to c, with 80% of its kinetic energy on Cd (24% on Cd6 and 23% on Cd1) and 20% on S; and the lowest mode of the waves that double the cell, at q = (0, 0, 3/2), is 13 cm⁻¹, moving the atoms mostly perpendicular to c, with 78% of its kinetic energy on Cd (25% on Cd6 and 23% on Cd2) and 22% on S. Under 40 cm⁻¹ the fit can be off by tens of cm⁻¹, and can hide a weak instability. A mode can be low because its atoms are heavy, so these shares needn't show which atom is held most loosely.", "A separate calculation of its harmonic spectrum, by frozen waves, found no imaginary mode at its own wavevectors."]}, "run_times": {"this_property": ["Drawing of randomly displaced supercells: 1 s on 4 vCPUs (Intel Xeon).", "r²SCAN+rVV10 single point, 122 runs: from 8 s (36 atoms, 8 k-points) to 55 s (60 atoms, 24 k-points) on 16 vCPUs (AMD EPYC), summing to 29 min.", "r²SCAN DFPT permittivity and Born charges with their ground state (12 atoms, 49 k-points, 392-point k-mesh for the density and further k-points of its own for the field's response): 61 s on 16 vCPUs (AMD EPYC).", "phono3py and FourPhonon, phonon Boltzmann transport with three-phonon scattering and randomly sampled four-phonon processes, after a fit of force constants to given forces (12 atoms, 675 three-phonon q-points): 3.6 min on 16 vCPUs (Intel Xeon).", "Together these used 8.9 vCPU-hours."]}}